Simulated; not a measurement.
{"formula": "Mg2SiO4", "space_group": "Imma", "property": "Seebeck coefficient against doping and temperature", "of": {"carriers": "holes"}, "method": {"name": "Boltzmann equation at a constant relaxation time, on r²SCAN's bands with spin–orbit coupling", "program": "The DFT code and BoltzTraP2 26.3.1"}, "notes": ["BoltzTraP2 interpolated the bands from 117 k-points that symmetry leaves distinct, and misses further points near the edges by about 1 meV.", "Each mass is that of one parabolic band with as many holes and the same conductivity or Seebeck coefficient.", "While one sign of carrier conducts, the coefficient depends on how the relaxation time changes with energy, and not on its length. The second set of values has scattering in proportion to the density of states, which in doped crystals missed measurements by more, nearly always falling short, and sometimes had the wrong sign.", "The highest power factor is sought among the dopings of 10¹⁷ to 10²¹ per cm³ that give the coefficient the carriers' own sign, and leave the Fermi level within 0.5 eV of the gap.", "Doping only moves the Fermi level in the static crystal's bands, which is crude at 10²¹ per cm³. Phonon drag and polarons are left out, and whether the crystal can be so doped or so heated isn't calculated.", "The remaining notes are on the crystal's structure and ground state.", "The measured crystal that matches it was made under high pressure, and may be only metastable at normal pressure.", "A real form can lie above another if it is made at high pressure or temperature. DFT can also misrank two forms, as r²SCAN puts rutile above anatase, and hcp Co above bcc.", "The gap in r²SCAN is typically 20 to 30% too narrow, by our tests."], "caution": "Some of these results are doubtful; see the notes after them.", "structure": {"cell": {"a": 5.7, "b": 11.439, "c": 8.248}, "sites": [["Mg", "4a", 0, 0, 0], ["Mg", "4e", 0, 0.25, 0.0289], ["Mg", "8g", 0.25, 0.6275, 0.25], ["Si", "8h", 0, 0.1198, 0.3831], ["O", "4e", 0, 0.25, 0.2828], ["O", "4e", 0, 0.25, 0.7826], ["O", "8h", 0, 0.0098, 0.2553], ["O", "16j", 0.239, 0.1227, 0.4926]], "relaxed_in": "r²SCAN", "starting_structure": "a measured one from the Crystallography Open Database"}, "values": {"net_doping_per_cm3": [1e+18, 1e+19, 1e+20, 1e+21], "seebeck_coefficient_microvolt_per_K": {"300 K": [710, 511, 311, 95], "600 K": [739, 540, 341, 135], "900 K": [767, 569, 370, 170]}, "seebeck_coefficient_with_scattering_by_density_of_states_microvolt_per_K": {"300 K": [740, 541, 341, 114], "600 K": [742, 543, 343, 126], "900 K": [755, 556, 357, 149]}, "seebeck_coefficient_by_axis_microvolt_per_K": {"a": {"300 K": [710, 511, 311, 94], "600 K": [735, 536, 337, 129], "900 K": [760, 561, 362, 160]}, "b": {"300 K": [730, 533, 340, 249], "600 K": [951, 754, 556, 353], "900 K": [986, 788, 589, 383]}, "c": {"300 K": [883, 686, 500, 398], "600 K": [956, 757, 557, 332], "900 K": [903, 705, 505, 291]}}, "conductivity_over_relaxation_time_1e18_per_ohm_m_s": {"300 K": [0.011, 0.11, 1.1, 11], "600 K": [0.009, 0.09, 0.89, 7.9], "900 K": [0.0065, 0.065, 0.64, 5.6]}, "conductivity_over_relaxation_time_by_axis_1e18_per_ohm_m_s": {"a": {"300 K": [0.033, 0.33, 3.3, 32], "600 K": [0.027, 0.27, 2.6, 23], "900 K": [0.019, 0.19, 1.8, 16]}, "b": {"300 K": [6.3e-05, 0.00063, 0.0061, 0.057], "600 K": [0.00016, 0.0016, 0.016, 0.22], "900 K": [0.00032, 0.0032, 0.033, 0.38]}, "c": {"300 K": [5.1e-05, 0.00051, 0.0052, 0.081], "600 K": [0.0003, 0.0031, 0.032, 0.45], "900 K": [0.0005, 0.005, 0.051, 0.58]}}, "fermi_level_below_the_valence_band_top_eV": {"300 K": [-0.17, -0.11, -0.05, 0.03], "600 K": [-0.37, -0.25, -0.13, 0.01], "900 K": [-0.59, -0.41, -0.23, -0.04]}, "conductivity_mass_in_electron_masses": {"300 K": [2.5, 2.5, 2.5, 2.6], "600 K": [3.1, 3.1, 3.2, 3.6], "900 K": [4.3, 4.3, 4.4, 5.0]}, "seebeck_mass_in_electron_masses": {"300 K": [5.4, 5.3, 5.2, 3.4], "600 K": [3.3, 3.3, 3.3, 2.6], "900 K": [2.8, 2.8, 2.7, 2.4]}, "highest_power_factor_over_relaxation_time_1e10_W_per_m_K2_s": {"300 K": 15, "600 K": 17, "900 K": 17}, "doping_at_that_power_factor_per_cm3": {"300 K": 4e+20, "600 K": 5e+20, "900 K": 7e+20}, "seebeck_coefficient_at_that_power_factor_microvolt_per_K": {"300 K": 190, "600 K": 195, "900 K": 196}, "gap_of_these_bands_eV": 5.59}, "ground_state": {"method": "r²SCAN", "program": "dft", "energy_above_hull_meV_per_atom": 38, "magnetic_order": "none"}, "notes_on_the_results": {"notes": ["The bands have a gap of 5.59 eV, against a gap of 5.59 eV without spin–orbit coupling.", "Within 0.3 eV of their top, the valence bands have maxima at the zone-boundary point k = (0, 1, 0) (one valley), at Γ (one valley, 0.15 eV lower) and at the zone-boundary point k = (0.5, 0.5, 0.5) (2 valleys, 0.22 eV lower). Here k is in the reciprocal axes of the conventional cell. Valleys with a barrier of under 15 meV between them count as one.", "The values without an axis are for grains of all orientations side by side. It can conduct under 5% as well along b and along c as it does at best, so the coefficient there is of little use.", "The remaining notes are on the crystal's structure and ground state.", "The crystal lies 38 meV per atom above another structure of this formula, a measured one (COD 9014297) in space group Pnma."], "on_the_method": {"known_error": "In our only tests with gaps over 1 eV in r²SCAN, on three oxides and TiCoSb, whose gaps reach 2.2 eV, it fell short of all 14 measured coefficients, typically by a third."}}, "run_times": {"this_property": ["r²SCAN+SOC single point with band energies, 3 runs (28 atoms, 32 k-points): from 16 s (bands at 34 k-points) to 43 s (bands at 94 k-points) on 16 vCPUs (AMD EPYC), summing to 78 s.", "BoltzTraP2, band interpolation and Boltzmann transport (28 atoms, 14 bands, 117 irreducible k-points): 6 s on 4 vCPUs (Intel Xeon).", "BoltzTraP2, band interpolation and search for valleys (28 atoms, 14 bands, 117 irreducible k-points): 2 s on 4 vCPUs (Intel Xeon).", "Together these used 21 vCPU-minutes."]}}